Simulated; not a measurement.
{"formula": "Rh4Pd5Ge4", "space_group": "I4/m", "property": "orbital make-up of the electronic states", "method": {"name": "r²SCAN, with Löwdin's projections of the states", "program": "our DFT code", "known_error": "In our tests on 61 crystals, our DFT code and VASP agreed within 0.05 eV on a centre and 1 point on a share nine times in ten, but another choice of orbitals often changes a share by 10 to 60% of itself, and typically moves a centre by 0.1 eV, or by 0.3 for an early metal's d and 0.7 for a metal's p."}, "notes": ["Our DFT code projects the states on free atoms' orbitals, made orthogonal by Löwdin's method, and our own script averages over energy, so counts and shares are approximate.", "A shell's centre is the mean energy of the middle 80% of its filled states, over all its element's atoms, and its marks are the means around their 10% and 90% points. Its count includes its share of the bonds, so a formally empty shell has one too.", "Energies are from the Fermi level, and states are counted down to −12 eV, or −17 for Ge 4s and Ge 4p. A shell may have gaps between its marks, so its centre is a mean and needn't be a level. Weight in a distant band can pull a mark far out, and the centre too.", "Densities of states are of both spins, and are converged to about 5%, except beside narrow peaks and in dips. Those at the Fermi level are averaged over about 0.1 eV, so beside a steep edge they take in its tail.", "The rest of the states lies in shells that aren't named, such as most elements' outer s, or in no orbital, as between the atoms. Most metals' empty p shells aren't projected on, so their neighbours' counts and shares take in part of that weight."], "values": {"filled_shells": {"Rh 4d": {"electrons_per_atom": 8.4, "centre_eV": -2.6, "lower_mark_eV": -5.2, "upper_mark_eV": -0.6}, "Pd 4d": {"electrons_per_atom": 9.3, "centre_eV": -3.22, "lower_mark_eV": -5.2, "upper_mark_eV": -1.4}, "Ge 4s": {"electrons_per_atom": 1.4, "centre_eV": -9.63, "lower_mark_eV": -10.8, "upper_mark_eV": -3.8}, "Ge 4p": {"electrons_per_atom": 2.6, "centre_eV": -4.4, "lower_mark_eV": -6.2, "upper_mark_eV": -1.2}}, "states_at_the_fermi_level_per_eV_per_atom": 0.59, "mean_states_per_eV_per_atom_in_ranges_from_the_fermi_level": {"−1.5 to 0 eV": 0.83, "−0.3 to 0 eV": 0.63, "0 to 0.3 eV": 0.52, "0 to 1.5 eV": 0.37}, "shares_at_the_fermi_level_percent": {"Rh 4d": 54, "Pd 4d": 21, "Ge 4p": 16, "Ge 4s": 3, "the rest": 6}, "states_at_the_fermi_level_per_eV_per_atom_of_its_element": {"Rh 4d": 1.03, "Pd 4d": 0.32, "Ge 4s": 0.064, "Ge 4p": 0.31}}, "structure": {"cell": {"a": 9.819, "c": 3.953}, "sites": [["Rh", "8h", 0.1086, 0.406, 0], ["Pd", "2a", 0, 0, 0], ["Pd", "8h", 0.3114, 0.6146, 0], ["Ge", "8h", 0.0842, 0.7535, 0]], "relaxed_in": "r²SCAN", "starting_structure": "a calculated one from the Alexandria database"}, "ground_state": {"method": "r²SCAN", "program": "our DFT code", "energy_above_hull_meV_per_atom": 66, "magnetic_order": "none"}, "notes_on_the_results": {"notes": ["Within 1.5 eV of the Fermi level the density of states, per eV and atom and averaged over about 0.1 eV, is highest (1.10) at the lower end of that range. Within 1.5 eV of the Fermi level it is lowest (0.26) at +0.75 eV."]}, "run_times": {"this_property": ["Our DFT code, r²SCAN single point with density of states (13 atoms, 10×10×10 k-mesh, 18×18×18 k-mesh for the density of states): 4.3 min on 16 vCPUs (Intel Xeon)."]}}